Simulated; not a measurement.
{"material": "amorphous Hf₅₄Sr₄₆ oxide", "nominal_atomic_percent": {"Hf": 21.26, "O": 60.63, "Sr": 18.11}, "how_its_cells_were_made": "The learned potential PET-MAD-S 1.6 cooled 6 melts of about 99 atoms (starting temperature 4300 to 4500 K) at 94 to 99 K/ps, with its pressure corrected to DFT's, to 45% of their starting temperature, and then to 300 K in a few ps. VASP, in r²SCAN+rVV10 without spin, then relaxed each glass's atoms and volume at 0 K. Springs kept the hot anions from pairing. So fast a quench leaves more disorder than a real glass has, and the composition may really crystallise or unmix.", "cells": 6, "density": {"method": "The volume that VASP's r²SCAN+rVV10 gave after the learned potential's quench.", "known_error": "It was 4% from the measured density (root mean square) in 45 oxide glasses and dense films.", "g_per_cm3": 6.86}, "thermal_conductivity": {"method": "Calculated by the harmonic theory of Allen and Feldman, in r²SCAN+rVV10 without spin, by our plane-wave PAW DFT code. That relaxed each cell's atoms again at its volume, to 0.003 eV/Å, and found its force constants by perturbation theory, at 500 eV and Γ. They were interpolated to 4×4×4 wavevectors, with the long-ranged forces of the Born charges. A mode's diffusivity sums its couplings to the others by the heat flux, and we gave that sum's delta function a Gaussian's standard deviation of 0.9 to 0.93 meV, which is four spacings of the lower half of the modes. The modes have Bose–Einstein statistics, and the structure is frozen at every temperature. Anharmonicity, the long free paths of sound waves, any electrons' heat and a film's interfaces are left out.", "known_error": "It usually reads low, and it failed its check on films. For about 55 bulk oxide glasses at room temperature, it gave a median 0.8 of the measured value, and 0.65 to 1.1 for eight in ten. About a quarter of those were measured as diffusivities, which we multiplied by our own heat capacities. For 19 oxide and nitride films the median was 0.8 too, but that range was 0.5 to 1.6, and it predicted the changes between one laboratory's films no better than assuming none. In–Zn and In–Ga–Zn oxides read 0.45 to 0.75, and no oxide of Hf or Zr could be checked. Other temperatures are nearly unchecked, and the cold values can be much lower still, as Si₃N₄'s was at 100 K.", "numerical_tests": "In tests on three to fourteen oxide cells each, other k-points, a higher cutoff or HSE06 moved the value at 300 K by under 2%. Twice the atoms moved Al₂O₃'s by 2%, and SiO₂'s by −1 ± 8%. VASP's force constants, with our own sum, agreed within 3% in two cells.", "at_300_k_w_per_m_k": 0.659, "its_standard_error_over_the_cells": 0.008, "by_cell_at_300_k_w_per_m_k": {"1": 0.66, "2": 0.667, "3": 0.645, "4": 0.63, "5": 0.659, "6": 0.692}, "thermal_diffusivity_at_300_k_mm2_per_s": 0.305, "by_temperature_w_per_m_k": {"100 K": 0.377, "150 K": 0.489, "200 K": 0.567, "250 K": 0.621, "300 K": 0.659, "400 K": 0.704, "500 K": 0.729, "600 K": 0.744}}, "minimum_thermal_conductivity": {"method": "Cahill and Pohl's formula, for comparison, with the speeds of sound from Voigt's averages of VASP's r²SCAN+rVV10 elastic constants. For those a learned potential proposed how the ions follow a strain.", "known_error": "For about 75 oxides and nitrides, the value at 300 K was a median 1.0 times the measured one, and 0.7 to 1.6 for eight in ten. Such cells' Young's moduli average about a fifth under the measured ones, so the speeds are probably a tenth low.", "longitudinal_and_transverse_speeds_km_per_s": [4.22, 2.18], "at_300_k_w_per_m_k": 0.72, "at_high_temperature_w_per_m_k": 0.77}, "thermodynamics": {"method": "Our harmonic sums over the same r²SCAN+rVV10 modes of our DFT code, at constant volume.", "known_error": "They weren't checked against measurements. They leave out anharmonicity, expansion, the glass transition and the configurational entropy.", "heat_capacity_j_per_g_k": {"100 K": 0.153, "150 K": 0.215, "200 K": 0.26, "250 K": 0.292, "300 K": 0.315, "400 K": 0.344, "500 K": 0.359, "600 K": 0.369}, "vibrational_entropy_at_300_k_j_per_k_and_mole_of_atoms": 23.8, "zero_point_energy_mev_per_atom": 58.5}, "vibrations": {"method": "Our sums over the same harmonic r²SCAN+rVV10 modes and Allen–Feldman diffusivities of our DFT code, with the cells pooled. A participation ratio is 1 where all atoms share a mode's energy equally.", "known_error": "They weren't checked against measurements. In four cells of various glasses, VASP's wavenumbers agreed within about 5 cm⁻¹ (root mean square). So small a cell describes the lowest band poorly, and overstates a localised mode's participation ratio.", "columns": ["per cent of the modes", "their mean diffusivity in mm²/s", "per cent of the conductivity at 300 K", "their mean participation ratio at Γ", "per cent of the infrared intensity at Γ, by the Born charges of every cell"], "by_wavenumber_per_cm": {"0 to 50": [3.0, 0.696, 8.6, 0.23, 0.2], "50 to 100": [11.3, 0.44, 20.1, 0.28, 1.2], "100 to 150": [12.7, 0.36, 18.1, 0.29, 2.4], "150 to 200": [10.5, 0.277, 11.2, 0.33, 3.8], "200 to 250": [8.6, 0.192, 6.1, 0.33, 5.7], "250 to 300": [7.3, 0.219, 5.6, 0.3, 12.1], "300 to 350": [6.9, 0.258, 6.0, 0.29, 15.1], "350 to 400": [6.8, 0.277, 5.9, 0.28, 14.5], "400 to 450": [6.5, 0.261, 4.9, 0.25, 10.3], "450 to 500": [5.7, 0.248, 3.8, 0.21, 8.1], "500 to 550": [5.3, 0.247, 3.3, 0.21, 9.5], "550 to 600": [4.8, 0.254, 2.8, 0.21, 7.0], "600 to 650": [3.2, 0.269, 1.7, 0.19, 5.0], "650 to 700": [2.8, 0.204, 1.0, 0.19, 1.9], "700 to 750": [2.6, 0.13, 0.5, 0.13, 1.9], "750 to 800": [1.7, 0.07, 0.2, 0.07, 1.0], "800 to 850": [0.4, 0.028, 0.0, 0.04, 0.3]}}, "dielectric_response": {"method": "Perturbation theory in r²SCAN+rVV10 by our DFT code, on a shifted 2×2×2 mesh, with the ions' part from the harmonic modes at Γ. One soft mode can dominate that part in a cell, so these are medians over every cell.", "known_error": "These weren't themselves checked against measurements. In 356 oxide cells both constants were a median 2% above those of a method in VASP, whose static constant erred by about 25% against measured oxides. That one was 1.6 to 1.8 times too high for five of nine films with much La or Zr, and only 0.4 to 0.6 of the four highest measured constants, those of Nb₂O₅, SrTa₂O₆, LaLuO₃ and a bismuth borate.", "electronic_dielectric_constant": 3.61, "static_dielectric_constant": 14.9, "mean_born_charges_e": {"Hf": 4.48, "O": -2.32, "Sr": 2.51}}, "run_times": ["r²SCAN+rVV10 relaxation, perturbation theory with a field and Allen–Feldman sums in our DFT code, 6 runs (99 atoms): 796 to 1,223 s each on 16 vCPUs (AMD EPYC)."]}